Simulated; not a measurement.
{"formula": "Zn2MnV3O8", "space_group": "C2/m", "property": "effective masses", "method": {"name": "r²SCAN+U without spin–orbit coupling or phonons, as the bare bands' conductivity masses, averaged over each edge's carriers at 300 K", "program": "The DFT code and BoltzTraP2 26.3.1", "known_error": "We have no test on magnets, whose masses depend strongly on the functional and the U."}, "notes": ["A carrier's mass is the harmonic mean over directions.", "The distance to the next band is the least at one k-point, among the states within 0.1 eV of the edge.", "A density-of-states mass is that of one band with both spins which would hold as many carriers.", "The moments are held in their order, which a real crystal may have lost at 300 K. Another order, even of nearly the same energy, can halve or double a heavy mass.", "These masses can depend strongly on the U, and with the same U two codes differed by a quarter in one of our tests. Real carriers in such a crystal may hop as small polarons, which are left out.", "Coordinates of k are in the reciprocal axes of the conventional cell.", "The remaining notes are on the crystal's structure and ground state.", "In our tests on oxides, the gap in r²SCAN with a U missed measured ones by 0.5 eV on average, and was about as often too wide as too narrow.", "r²SCAN+U can choose the wrong magnetic order, or give one to a crystal that really has none."], "caution": "Some of these results are doubtful; see the notes after them.", "values": {"electron_mass_mₑ": 1.3, "electron_masses_by_direction_mₑ": {"at 6° from c": 1.0, "along b": 1.1, "at 6° from the normal to the bc plane": 2.8}, "electron_density_of_states_mass_mₑ": 1.3, "effective_density_of_conduction_states_at_300_K_per_cm3": 3.6e+19, "conduction_bottom_at": "near k = (0, 0.47, 0.5)", "distance_to_the_next_conduction_band_of_its_spin_eV": 0.73, "distance_to_the_conduction_bottom_of_the_other_spin_eV": 0.34, "hole_mass_mₑ": 2.8, "hole_masses_by_direction_mₑ": {"at 7° from c": 2.0, "along b": 2.0, "at 7° from the normal to the bc plane": 12}, "hole_density_of_states_mass_mₑ": 4.6, "effective_density_of_valence_states_at_300_K_per_cm3": 2.5e+20, "valence_top_at": "near k = (1, 0.41, −0.5)", "distance_to_the_next_valence_band_of_its_spin_eV": 0.06, "distance_to_the_valence_top_of_the_other_spin_eV": 0.14}, "structure": {"cell": {"a": 10.347, "b": 5.896, "c": 5.89, "beta": 123.73}, "sites": [["Zn", "4i", 0.3786, 0, 0.123], ["Mn", "2a", 0, 0, 0], ["V", "2c", 0, 0, 0.5], ["V", "4f", 0.25, 0.25, 0.5], ["O", "4i", 0.2329, 0, 0.7216], ["O", "4i", 0.2565, 0, 0.284], ["O", "8j", 0.013, 0.2276, 0.253]], "relaxed_in": "r²SCAN+U (U = 1.7 eV on Mn and 1 eV on V)", "starting_structure": "a guess, made by putting other elements into another crystal's structure, and relaxing or resizing it with learned potentials"}, "ground_state": {"method": "r²SCAN+U", "program": "dft", "energy_above_hull_meV_per_atom": 11, "magnetic_order": "ferrimagnetic"}, "notes_on_the_results": {"notes": ["The valence band comes within 0.02 eV of its top at a point near k = (0.73, 0.42, −0.55) too.", "HSE06 puts the valence top at zone-boundary point k = (0.5, 0.5, −0.5), so the holes' masses may differ from these.", "The gap of these bands, 0.58 eV, is well under HSE06's, 1.98, but HSE06 can overstate the gaps of such compounds, so either may be the nearer.", "The real crystal may be a metal, without these band edges."]}, "run_times": {"this_property": ["r²SCAN+U single point with band energies, 6 runs (14 atoms, 245 k-points, spin-polarised): from 11 s (bands at 2 k-points) to 41 s (bands at 283 k-points) on 16 vCPUs (AMD EPYC), summing to 2.8 min.", "BoltzTraP2, band interpolation and Boltzmann transport (14 atoms, 8 bands, 607 irreducible k-points): 15 s on 4 vCPUs (Intel Xeon).", "Together these used 46 vCPU-minutes."]}}